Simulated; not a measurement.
{"formula": "Mg14ZnBi", "space_group": "P-6m2", "property": "optical response and colour of a metal", "method": {"name": "r²SCAN", "program": "dft", "known_error": "In our tests on 21 metals, its reflectance near 633 nm missed the measured one by 4 percentage points in the median, but by 19 to 28 in copper, TiN and AuAl₂, and in an earlier test by 38 in VN."}, "notes": ["The spectrum is that of independent particles, without local fields or spin–orbit coupling. The free electrons' damping isn't calculated, but taken as 0.1 eV. The transitions between bands are smeared by 0.1 eV, and their lifetimes, which would smooth peaks and dips, are left out.", "A reflectance is a flat surface's at normal incidence, and the colour is that of its mirror reflection in daylight. They and ε are means over polarisations. The film is free-standing and has that mean ε, and the sunlight is AM1.5G. The sphere is far smaller than the wavelength, and a value for a range is a mean over photon energy.", "The lowest plasmon is taken as the first energy at which ε₁ rises through zero with an ε₂ under 2, or under 5 if that zero is sharp. The strongest peak of energy loss can lie far higher. Over 8 eV ε₁ often grazes zero, so the plasmon can be many eV wide, and another zero could have counted. Its energy hasn't been tested against measurement."], "caution": "The crystal's structure or ground state is in some doubt; see the notes after the results.", "structure": {"cell": {"a": 6.334, "c": 10.284}, "sites": [["Mg", "2g", 0, 0, 0.2494], ["Mg", "3j", 0.835, 0.165, 0], ["Mg", "3k", 0.8332, 0.1668, 0.5], ["Mg", "6n", 0.5001, 0.4999, 0.2392], ["Zn", "1c", "1/3", "2/3", 0], ["Bi", "1d", "1/3", "2/3", 0.5]], "relaxed_in": "r²SCAN", "starting_structure": "a calculated one from the Materials Project"}, "values": {"unscreened_plasma_energy_of_free_electrons_eV": 4.86, "least_unscreened_plasma_energy_over_polarisations_eV": 4.61, "polarisation_of_plasmon_and_onset": "along c", "lowest_plasmon_eV": 11.27, "interband_onset_eV": null, "reflectance_percent": {"450 nm": 87, "550 nm": 86, "633 nm": 86, "650 nm": 85}, "permittivity_at_633_nm": {"ε1": -32, "ε2": 17}, "interband_ε2": {"0.5 eV": 179, "0.75 eV": 105, "1 eV": 74, "1.25 eV": 53, "1.5 eV": 36, "2 eV": 16, "3 eV": 4.3, "5 eV": 0.92}, "plasmonic_quality_−ε1/ε2_at_633_nm": 1.9, "colour_CIELAB": {"L*": 94, "a*": 0, "b*": 0, "C*": 0}, "sunlight_absorbed_by_an_opaque_piece_percent": 15, "daylight_through_a_10_nm_film_percent": 18, "width_of_hyperbolic_range_eV": 0.0, "absorption_of_a_small_sphere_in_water_um2_per_um3": {"400 to 700 nm": 6.0, "700 to 1350 nm": 1.6}, "mean_interband_ε2_from_800_to_2500_nm": 81}, "ground_state": {"method": "r²SCAN", "program": "dft", "energy_above_hull_meV_per_atom": 56, "magnetic_order": "none"}, "notes_on_the_results": {"notes": ["The free electrons' plasma energy is 4.86 eV (4.6 across c and 5.3 along c). The plasmon is given for light polarised along c, where the crystal conducts best. With the transitions between bands, the lowest plasmon lies at 11.27 eV, where that polarisation's ε₁ rises through zero and ε₂, with the free electrons' part, is 0.11.", "For light polarised along c, the ε₂ of the transitions between bands is already over 1 at 0.3 eV, the lowest energy that is looked at, so no onset is given. But it falls under 1 higher up. Counting only energies below 5 eV, it stays there longest from 4.75 eV, and that stretch lasts up to 20 eV, as far as is looked. A clear window, in which it stays under 1 just above the plasmon, is looked for only where the plasmon lies under 5 eV.", "At 633 nm, depending on the polarisation, it reflects 84% across c and 88% along c, a contrast of 4 points.", "The absorption of a small sphere of it in water has no strong, clear peak between 0.5 and 5 eV, but rises to 261 μm² per μm³ by 5 eV. The sphere's plasmon needs ε₁ near −3.5 and a small ε₂.", "The remaining notes are on the crystal's structure and ground state.", "Learned potentials relaxed some other structures of this formula and put them higher, and DFT didn't calculate them, so one may still be lower."]}, "run_times": {"this_property": ["r²SCAN single point with independent-particle optics (16 atoms, 245 k-points, 190 bands, k·p interpolation between the k-points): 2.2 min on 4 vCPUs (Intel Xeon 6975P-C)."]}}